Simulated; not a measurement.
{"formula": "Ca2Pd3AuSb4", "space_group": "P-4m2", "property": "Mössbauer parameters", "of": {"nucleus": "197Au"}, "method": {"name": "r²SCAN", "program": "dft", "known_error": "Those of linear gold(I) were 11 to 38% too small, and those of square-planar gold(III) up to 1.9 mm/s off, most of all where the measured one is near zero."}, "notes": ["Spin–orbit coupling is left out, which can move the gradients at and beside Au and Sb. In our tests it moved some heavy elements' by next to nothing, and Bi's in Bi₂Se₃ by over half."], "structure": {"cell": {"a": 4.565, "c": 11.078}, "sites": [["Ca", "2g", 0, 0.5, 0.2365], ["Pd", "1a", 0, 0, 0], ["Pd", "2g", 0, 0.5, 0.6296], ["Au", "1b", 0.5, 0.5, 0], ["Sb", "1c", 0.5, 0.5, 0.5], ["Sb", "1d", 0, 0, 0.5], ["Sb", "2g", 0, 0.5, 0.863]], "relaxed_in": "r²SCAN", "starting_structure": "a calculated one from the Alexandria database"}, "values": {"sites": {"Au": {"isomer_shift_mm_per_s": null, "quadrupole_splitting_mm_per_s": -0.4, "Vzz_1e21_V_per_m2": -3.73, "asymmetry": 0, "Vzz_axis": "along c"}}}, "ground_state": {"method": "r²SCAN", "program": "dft", "energy_above_hull_meV_per_atom": 67, "magnetic_order": "none"}, "notes_on_the_results": {"notes": ["The parameters are for atoms at rest. Velocities are for the γ ray of 77.3 keV. The splitting has the sign of eQVzz, for the ground level's tabulated quadrupole moment Q of +547 mb (Stone, IAEA, INDC(NDS)-0833, 2021).", "At Au the isomer shift comes out as +1.39 mm/s.", "By Löwdin's projections in the DFT code, Au's d orbitals hold 9.68 electrons, and dxy + dx²−y² − (dxz + dyz)/2 − dz² is +0.02, with z along the axis of Vzz. These counts move charge from anions to cations, so they compare only between sites with like neighbours, and to about 0.03 electron. A positive imbalance makes Vzz more positive, but uneven p orbitals, which aren't counted, often outweigh it.", "The isomer shift is against a source in Pt, from the density at the nucleus by a straight line that is fitted to the measured shifts of 12 sites. It misses those by nearly a fifth of their range, so the shift isn't given as a value."]}, "run_times": {"this_property": ["r²SCAN single point with electric field gradients (10 atoms, 1,620 k-points): 4.8 min on 4 vCPUs (Intel Xeon).", "r²SCAN single point with electric field gradients on a coarser k-mesh as a check (10 atoms, 784 k-points): 68 s on 4 vCPUs (Intel Xeon).", "r²SCAN single point (10 atoms, 384 k-points): 61 s on 4 vCPUs (AMD EPYC).", "Together these used 28 vCPU-minutes."]}}